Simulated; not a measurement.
{"formula": "CrSb(SeO3)4", "space_group": "P2_1/c", "property": "Mössbauer parameters", "of": {"nucleus": "121Sb"}, "method": {"name": "r²SCAN", "program": "dft", "known_error": "In our tests its isomer shifts missed 16 measured ones by 0.5 mm/s on average, and its quadrupole couplings missed 83 measured ones of various elements, three of them Sb's, by 10% in the median."}, "notes": ["The parameters are for atoms at rest. Velocities are for the γ ray of 37.13 keV. They are calculated without the U, on the structure and in the magnetic order that r²SCAN+U gave. The coupling is eQVzz, for the ground level's tabulated quadrupole moment Q of −543 mb (Stone, IAEA, INDC(NDS)-0833, 2021).", "The hyperfine field rests on the calculated magnetic order, leaves out its orbital and dipolar parts, and isn't given as a value. At Sb in Pd₂MnSb it was 15% too large (Phys. Rev. C 13, OSTI 7362589).", "The isomer shift is against InSb, from the density at the nucleus by a straight line that is fitted to the measured shifts of 16 sites. In our tests that line put InSb itself at +0.47 mm/s, and not at zero. How well it ranks similar crystals hasn't been tested.", "Spin–orbit coupling is left out, which can move the gradients at and beside Sb. In our tests it moved some heavy elements' by next to nothing, and Bi's in Bi₂Se₃ by over half.", "The gradients are those of the magnetic state, whose order, uneven filling of the orbitals or slight distortion can give a site a gradient or an asymmetry that the structure's symmetry forbids.", "The remaining notes are on the crystal's structure and ground state.", "In our tests on oxides, the gap in r²SCAN with a U missed measured ones by 0.5 eV on average, and was about as often too wide as too narrow.", "r²SCAN+U can choose the wrong magnetic order, or give one to a crystal that really has none."], "values": {"sites": {"Sb": {"isomer_shift_mm_per_s": 8.13, "quadrupole_coupling_mm_per_s": 2.4, "Vzz_1e21_V_per_m2": -5.47, "asymmetry": 0.37, "Vzz_axis": "towards a neighbouring O", "contact_hyperfine_field_T": null}}}, "structure": {"cell": {"a": 7.985, "b": 8.073, "c": 8.048, "beta": 90.57}, "sites": [["Cr", "2a", 0, 0, 0], ["Sb", "2d", 0.5, 0, 0.5], ["Se", "4e", 0.1571, 0.1714, 0.3272], ["Se", "4e", 0.3219, 0.6657, 0.337], ["O", "4e", 0.0222, 0.0351, 0.2414], ["O", "4e", 0.0334, 0.2405, 0.9696], ["O", "4e", 0.2446, 0.5363, 0.4775], ["O", "4e", 0.2582, 0.0266, 0.4622], ["O", "4e", 0.4614, 0.5301, 0.2425], ["O", "4e", 0.4745, 0.7422, 0.9642]], "relaxed_in": "r²SCAN+U (U = 1 eV on Cr)", "starting_structure": "a guess, made by putting other elements into another crystal's structure, and relaxing or resizing it with learned potentials"}, "ground_state": {"method": "r²SCAN+U", "program": "dft", "energy_above_hull_meV_per_atom": 0, "magnetic_order": "antiferromagnetic"}, "notes_on_the_results": {"notes": ["At Sb the calculation gives a contact hyperfine field of size 1.0 T.", "By Löwdin's projections, Sb's valence shell holds 0.98 s and 1.74 p electrons, of which the p orbital along the axis of Vzz holds 0.58 electrons, and the two across it 0.58 each on average. These counts move charge from anions to cations, so they compare only between sites with like neighbours, and to about 0.03 electron. In our tests an imbalance of under 0.2 electron followed the gradient poorly. In a few test crystals an s electron was worth about −19 mm/s of shift, and a p electron +1."]}, "run_times": {"this_property": ["r²SCAN single point, 2 runs (36 atoms, spin-polarised): 17 s (3×3×3 k-mesh) and 33 s (90 k-points) on 16 vCPUs (AMD EPYC).", "r²SCAN single point with electric field gradients (36 atoms, 90 k-points, spin-polarised): 93 s on 16 vCPUs (AMD EPYC).", "r²SCAN single point (36 atoms, 90 k-points, spin-polarised): 4.0 min on 16 vCPUs (Intel Xeon).", "Together these used 1.7 vCPU-hours."]}}